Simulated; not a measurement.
{"series": "Core levels after adsorption of GaCl on the metals, nitrides and oxides that meet in selective deposition", "what_changes": "the surface", "about": "These values are gathered from the members' own records, and the series may have further members that aren't given here. A pair of members is compared in the methods that have both. The methods disagree on it if two put it in opposite orders, each by more than any stated margin, and it's otherwise too close to tell if one is within that margin. Signs are counted likewise. A percentage is null where the mean size is within the margin. Agreement between methods doesn't show that they're right.", "quantities": [{"quantity": "shift from free GaCl's Ga bonded to Cl, in eV", "methods_and_checks": ["Plane-wave PAW DFT in VASP 6.6.1, as the difference of total energies with and without a core hole, corrected on a surface for the hole's periodic images. Each functional takes the same structure, which r²SCAN+rVV10 in our DFT code relaxed, mostly from a learned potential's proposal. Each element's binding energies are tied to one measured line, so the functionals' agreement on their size shows little, and it's their changes between members that test them. The runs have a frozen core, and on our test molecules r²SCAN's 2p shifts of Al, Si, P and S were on average 6 to 7% larger than all-electron PySCF's, by up to 0.6 eV, and some metals' were off by as large a share or more. A small shift whose initial- and final-state parts nearly cancel can be off by a larger one. A member with unlike atoms of an element gives the sort that its note names. Unless the quantity names an element, that atom can be of another element from one member to the next, as the one that binds comes first. Outside metals each face has its own zero, its vacuum level, so a change of binding energy between faces includes that of their potentials, and spectra wouldn't show it as it stands. Members can differ in their site and coverage, and their own records have the known errors."], "members": [{"member": "bare Cu(111)", "note": "2p3/2 of Ga in GaCl, bonded to Cl, and to 3 Cu of the surface; counted from free GaCl's Ga bonded to Cl; its sort is unchecked against measurements", "r²SCAN": -3.68, "RPBE": -3.72, "PBEsol": -3.54}, {"member": "hydroxylated α-Al₂O₃(0001), with 15.3 bridging OH per nm²", "note": "2p3/2 of Ga in GaCl, bonded to Cl, and to O of the surface; counted from free GaCl's Ga bonded to Cl; its own record has a doubt; its sort is unchecked against measurements", "r²SCAN": -3.74, "HSE06": -3.72, "PBEsol": -3.78}], "agreement": {"margin": 0.1, "all methods": {"on_each_member's_sign": {"agree": 2, "disagree": 0}, "on_each_pair's_order": {"agree": 0, "disagree": 0, "too_close_to_tell": 1}}, "PBEsol against r²SCAN": {"on_each_member's_sign": {"agree": 2, "disagree": 0}, "on_each_pair's_order": {"agree": 0, "disagree": 0, "too_close_to_tell": 1}, "mean_difference": 0.05, "mean_absolute_difference_as_percent_of_the_mean_size": 2.4, "mean_absolute_difference_in_changes_between_members_as_percent_of_their_mean_size": null}}}, {"quantity": "shift from free GaCl's Cl bonded to Ga, in eV", "methods_and_checks": ["Plane-wave PAW DFT in VASP 6.6.1, as the difference of total energies with and without a core hole, corrected on a surface for the hole's periodic images. Each functional takes the same structure, which r²SCAN+rVV10 in our DFT code relaxed, mostly from a learned potential's proposal. Each element's binding energies are tied to one measured line, so the functionals' agreement on their size shows little, and it's their changes between members that test them. The runs have a frozen core, and on our test molecules r²SCAN's 2p shifts of Al, Si, P and S were on average 6 to 7% larger than all-electron PySCF's, by up to 0.6 eV, and some metals' were off by as large a share or more. A small shift whose initial- and final-state parts nearly cancel can be off by a larger one. A member with unlike atoms of an element gives the sort that its note names. Unless the quantity names an element, that atom can be of another element from one member to the next, as the one that binds comes first. Outside metals each face has its own zero, its vacuum level, so a change of binding energy between faces includes that of their potentials, and spectra wouldn't show it as it stands. Members can differ in their site and coverage, and their own records have the known errors."], "members": [{"member": "bare Cu(111)", "note": "2p3/2 of Cl in GaCl, bonded to Ga; counted from free GaCl's Cl bonded to Ga; its sort is unchecked against measurements", "r²SCAN": -1.58, "RPBE": -1.68, "PBEsol": -1.55}, {"member": "hydroxylated α-Al₂O₃(0001), with 15.3 bridging OH per nm²", "note": "2p3/2 of Cl in GaCl, bonded to Ga; counted from free GaCl's Cl bonded to Ga; its own record has a doubt; its sort is unchecked against measurements", "r²SCAN": -3.31, "HSE06": -3.3, "PBEsol": -3.25}], "agreement": {"margin": 0.1, "all methods": {"on_each_member's_sign": {"agree": 2, "disagree": 0}, "on_each_pair's_order": {"agree": 1, "disagree": 0}}, "PBEsol against r²SCAN": {"on_each_member's_sign": {"agree": 2, "disagree": 0}, "on_each_pair's_order": {"agree": 1, "disagree": 0}, "mean_difference": 0.045, "mean_absolute_difference_as_percent_of_the_mean_size": 1.8, "mean_absolute_difference_in_changes_between_members_as_percent_of_their_mean_size": 1.7}}}, {"quantity": "shift from the substrate's own line, of a surface atom that the species has changed, in eV", "methods_and_checks": ["Plane-wave PAW DFT in VASP 6.6.1, as the difference of total energies with and without a core hole, corrected on a surface for the hole's periodic images. Each functional takes the same structure, which r²SCAN+rVV10 in our DFT code relaxed, mostly from a learned potential's proposal. Each element's binding energies are tied to one measured line, so the functionals' agreement on their size shows little, and it's their changes between members that test them. The runs have a frozen core, and on our test molecules r²SCAN's 2p shifts of Al, Si, P and S were on average 6 to 7% larger than all-electron PySCF's, by up to 0.6 eV, and some metals' were off by as large a share or more. A small shift whose initial- and final-state parts nearly cancel can be off by a larger one. A member with unlike atoms of an element gives the sort that its note names. Unless the quantity names an element, that atom can be of another element from one member to the next, as the one that binds comes first. Outside metals each face has its own zero, its vacuum level, so a change of binding energy between faces includes that of their potentials, and spectra wouldn't show it as it stands. Members can differ in their site and coverage, and their own records have the known errors."], "members": [{"member": "bare Cu(111)", "note": "2p3/2 of surface Cu bonded to 9 Cu, and to Ga of the species; its sort is unchecked against measurements", "r²SCAN": 0.13, "RPBE": 0.13, "PBEsol": 0.12}, {"member": "hydroxylated α-Al₂O₃(0001), with 15.3 bridging OH per nm²", "note": "1s of surface O bonded to H and 2 Al, and to Ga of the species; its own record has a doubt; its sort is unchecked against measurements", "r²SCAN": 1.48, "HSE06": 1.47, "PBEsol": 1.34}], "agreement": {"margin": 0.1, "all methods": {"on_each_member's_sign": {"agree": 2, "disagree": 0}, "on_each_pair's_order": {"agree": 1, "disagree": 0}}, "PBEsol against r²SCAN": {"on_each_member's_sign": {"agree": 2, "disagree": 0}, "on_each_pair's_order": {"agree": 1, "disagree": 0}, "mean_difference": -0.075, "mean_absolute_difference_as_percent_of_the_mean_size": 9.3, "mean_absolute_difference_in_changes_between_members_as_percent_of_their_mean_size": 9.6}}}]}